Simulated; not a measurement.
{"series": "Wet etching by HCl, with 3 further water molecules: Si–SiH₃, with H or OH on the centre", "what_changes": "the number of OH groups on the centre", "about": "These values are gathered from the members' own records, and the series may have further members that aren't given here. A pair of members is compared in the methods that have both. The methods disagree on it if two put it in opposite orders, each by more than any stated margin, and it's otherwise too close to tell if one is within that margin. Signs are counted likewise. A percentage is null where the mean size is within the margin. Agreement between methods doesn't show that they're right.", "quantities": [{"quantity": "the free-energy barrier at 25 °C, in kJ/mol, as the largest rise from the separate reactants, their complex or an intermediate", "methods_and_checks": ["Each cluster is a free molecule, whose name gives the bond that breaks after a dash, or as atoms 1 and 2 of its SMILES, and one step's rate isn't a film's etch rate. The functionals' values are def2-TZVPD single points by PySCF 2.15.1, in SMD water unless another continuum is named, on B3LYP-D4's structures, which a learned potential proposed, and with B3LYP-D4's vibrations. Any CCSD(T) is Psi4 1.11's DLPNO, with MP2's correction to the basis limit and ωB97M-V's solvation. The separate reactants are the cluster alone, and the etchant with its waters, each at 1 mol/L but for water, which is pure. Every method's barrier is along the path whose top is the lowest found by ωB97M-V, though it may start from a minimum beside that path, and every method's highest free energy is on that same path, which needn't be the lowest by the other methods. These calculations missed their check against measurements. ωB97M-V's barriers are 13 kJ/mol (17%) off on average for molecules in water, and order 49 of 53 clearly different pairs rightly, but its differences are about as far off as the measured ones are large. Against films' etch rates it's 27 kJ/mol (30%) off for Si, Ge and their compounds, and 44 (54%) too low for metals' oxides. It orders only 24 of 35 clear pairs of films rightly, and wrongly makes nitride faster than silica in dilute HF, and Ge slower than Si in H₂O₂.", "The etchant's parts start together, and the cost of bringing them together from a dilute bath is left out."], "members": [{"member": "SiH₃–SiH₃", "note": "Direct. Its zero leaves out the coming together of Cl⁻ and H₃O⁺ from a dilute bath, whose free energy is +22 kJ/mol by ωB97M-V at 1 mol/L, from three waters round each. Its record lists a doubt.", "ωB97M-V": 131.4, "PBE0-D3(BJ)": 131.6, "r²SCAN-D4": 135.8, "LC-ωPBE-D3(BJ)": 140.3, "CCSD(T)": 137.7, "ωB97M-V in C-PCM": 140.2}, {"member": "Si(OH)₃–SiH₃", "note": "Direct. Its zero leaves out the coming together of Cl⁻ and H₃O⁺ from a dilute bath, whose free energy is +22 kJ/mol by ωB97M-V at 1 mol/L, from three waters round each.", "ωB97M-V": 120.7, "PBE0-D3(BJ)": 122.3, "r²SCAN-D4": 125.2, "LC-ωPBE-D3(BJ)": 132.9, "CCSD(T)": 129.8, "ωB97M-V in C-PCM": 126.3}], "agreement": {"margin": 4.0, "all methods": {"on_each_member's_sign": {"agree": 2, "disagree": 0}, "on_each_pair's_order": {"agree": 1, "disagree": 0}}, "PBE0-D3(BJ) against ωB97M-V": {"on_each_member's_sign": {"agree": 2, "disagree": 0}, "on_each_pair's_order": {"agree": 1, "disagree": 0}, "mean_difference": 0.9, "mean_absolute_difference_as_percent_of_the_mean_size": 0.7, "mean_absolute_difference_in_changes_between_members_as_percent_of_their_mean_size": 13.1}, "r²SCAN-D4 against ωB97M-V": {"on_each_member's_sign": {"agree": 2, "disagree": 0}, "on_each_pair's_order": {"agree": 1, "disagree": 0}, "mean_difference": 4.45, "mean_absolute_difference_as_percent_of_the_mean_size": 3.5, "mean_absolute_difference_in_changes_between_members_as_percent_of_their_mean_size": 0.9}, "LC-ωPBE-D3(BJ) against ωB97M-V": {"on_each_member's_sign": {"agree": 2, "disagree": 0}, "on_each_pair's_order": {"agree": 1, "disagree": 0}, "mean_difference": 10.6, "mean_absolute_difference_as_percent_of_the_mean_size": 8.4, "mean_absolute_difference_in_changes_between_members_as_percent_of_their_mean_size": 30.8}, "CCSD(T) against ωB97M-V": {"on_each_member's_sign": {"agree": 2, "disagree": 0}, "on_each_pair's_order": {"agree": 1, "disagree": 0}, "mean_difference": 7.7, "mean_absolute_difference_as_percent_of_the_mean_size": 6.1, "mean_absolute_difference_in_changes_between_members_as_percent_of_their_mean_size": 26.2}, "ωB97M-V in C-PCM against ωB97M-V": {"on_each_member's_sign": {"agree": 2, "disagree": 0}, "on_each_pair's_order": {"agree": 1, "disagree": 0}, "mean_difference": 7.2, "mean_absolute_difference_as_percent_of_the_mean_size": 5.7, "mean_absolute_difference_in_changes_between_members_as_percent_of_their_mean_size": 29.9}}}, {"quantity": "the path's highest free energy above the separate reactants at 25 °C, in kJ/mol", "methods_and_checks": ["Each cluster is a free molecule, whose name gives the bond that breaks after a dash, or as atoms 1 and 2 of its SMILES, and one step's rate isn't a film's etch rate. The functionals' values are def2-TZVPD single points by PySCF 2.15.1, in SMD water unless another continuum is named, on B3LYP-D4's structures, which a learned potential proposed, and with B3LYP-D4's vibrations. Any CCSD(T) is Psi4 1.11's DLPNO, with MP2's correction to the basis limit and ωB97M-V's solvation. The separate reactants are the cluster alone, and the etchant with its waters, each at 1 mol/L but for water, which is pure. Every method's barrier is along the path whose top is the lowest found by ωB97M-V, though it may start from a minimum beside that path, and every method's highest free energy is on that same path, which needn't be the lowest by the other methods. These calculations missed their check against measurements. ωB97M-V's barriers are 13 kJ/mol (17%) off on average for molecules in water, and order 49 of 53 clearly different pairs rightly, but its differences are about as far off as the measured ones are large. Against films' etch rates it's 27 kJ/mol (30%) off for Si, Ge and their compounds, and 44 (54%) too low for metals' oxides. It orders only 24 of 35 clear pairs of films rightly, and wrongly makes nitride faster than silica in dilute HF, and Ge slower than Si in H₂O₂.", "The etchant's parts start together, and the cost of bringing them together from a dilute bath is left out."], "members": [{"member": "SiH₃–SiH₃", "ωB97M-V": 131.4, "PBE0-D3(BJ)": 131.6, "r²SCAN-D4": 135.8, "LC-ωPBE-D3(BJ)": 140.3, "CCSD(T)": 137.7, "ωB97M-V in C-PCM": 140.2}, {"member": "Si(OH)₃–SiH₃", "ωB97M-V": 120.7, "PBE0-D3(BJ)": 122.3, "r²SCAN-D4": 125.2, "LC-ωPBE-D3(BJ)": 132.9, "CCSD(T)": 129.8, "ωB97M-V in C-PCM": 126.3}], "agreement": {"margin": 4.0, "all methods": {"on_each_member's_sign": {"agree": 2, "disagree": 0}, "on_each_pair's_order": {"agree": 1, "disagree": 0}}, "PBE0-D3(BJ) against ωB97M-V": {"on_each_member's_sign": {"agree": 2, "disagree": 0}, "on_each_pair's_order": {"agree": 1, "disagree": 0}, "mean_difference": 0.9, "mean_absolute_difference_as_percent_of_the_mean_size": 0.7, "mean_absolute_difference_in_changes_between_members_as_percent_of_their_mean_size": 13.1}, "r²SCAN-D4 against ωB97M-V": {"on_each_member's_sign": {"agree": 2, "disagree": 0}, "on_each_pair's_order": {"agree": 1, "disagree": 0}, "mean_difference": 4.45, "mean_absolute_difference_as_percent_of_the_mean_size": 3.5, "mean_absolute_difference_in_changes_between_members_as_percent_of_their_mean_size": 0.9}, "LC-ωPBE-D3(BJ) against ωB97M-V": {"on_each_member's_sign": {"agree": 2, "disagree": 0}, "on_each_pair's_order": {"agree": 1, "disagree": 0}, "mean_difference": 10.6, "mean_absolute_difference_as_percent_of_the_mean_size": 8.4, "mean_absolute_difference_in_changes_between_members_as_percent_of_their_mean_size": 30.8}, "CCSD(T) against ωB97M-V": {"on_each_member's_sign": {"agree": 2, "disagree": 0}, "on_each_pair's_order": {"agree": 1, "disagree": 0}, "mean_difference": 7.7, "mean_absolute_difference_as_percent_of_the_mean_size": 6.1, "mean_absolute_difference_in_changes_between_members_as_percent_of_their_mean_size": 26.2}, "ωB97M-V in C-PCM against ωB97M-V": {"on_each_member's_sign": {"agree": 2, "disagree": 0}, "on_each_pair's_order": {"agree": 1, "disagree": 0}, "mean_difference": 7.2, "mean_absolute_difference_as_percent_of_the_mean_size": 5.7, "mean_absolute_difference_in_changes_between_members_as_percent_of_their_mean_size": 29.9}}}, {"quantity": "the free energy of the whole reaction with the neutral reagent, between separate molecules with no explicit water at 25 °C, in kJ/mol", "methods_and_checks": ["Each cluster is a free molecule, whose name gives the bond that breaks after a dash, or as atoms 1 and 2 of its SMILES, and one step's rate isn't a film's etch rate. The functionals' values are def2-TZVPD single points by PySCF 2.15.1, in SMD water unless another continuum is named, on B3LYP-D4's structures, which a learned potential proposed, and with B3LYP-D4's vibrations. Any CCSD(T) is Psi4 1.11's DLPNO, with MP2's correction to the basis limit and ωB97M-V's solvation. The separate reactants are the cluster alone, and the etchant with its waters, each at 1 mol/L but for water, which is pure.", "Against eight measured equilibria, ωB97M-V's net reactions are 28 kJ/mol (109%) too favourable for the four in which HF replaces a borate's OH, and 6 (47%) off on average for the rest."], "members": [{"member": "SiH₃–SiH₃", "ωB97M-V": -89.6, "PBE0-D3(BJ)": -73.9, "r²SCAN-D4": -81.3, "LC-ωPBE-D3(BJ)": -77.2, "CCSD(T)": -85.0, "ωB97M-V in C-PCM": -87.4}, {"member": "Si(OH)₃–SiH₃", "ωB97M-V": -119.9, "PBE0-D3(BJ)": -105.2, "r²SCAN-D4": -115.1, "LC-ωPBE-D3(BJ)": -107.9, "CCSD(T)": -115.4, "ωB97M-V in C-PCM": -118.4}], "agreement": {"margin": 4.0, "all methods": {"on_each_member's_sign": {"agree": 2, "disagree": 0}, "on_each_pair's_order": {"agree": 1, "disagree": 0}}, "PBE0-D3(BJ) against ωB97M-V": {"on_each_member's_sign": {"agree": 2, "disagree": 0}, "on_each_pair's_order": {"agree": 1, "disagree": 0}, "mean_difference": 15.2, "mean_absolute_difference_as_percent_of_the_mean_size": 14.5, "mean_absolute_difference_in_changes_between_members_as_percent_of_their_mean_size": 3.3}, "r²SCAN-D4 against ωB97M-V": {"on_each_member's_sign": {"agree": 2, "disagree": 0}, "on_each_pair's_order": {"agree": 1, "disagree": 0}, "mean_difference": 6.55, "mean_absolute_difference_as_percent_of_the_mean_size": 6.3, "mean_absolute_difference_in_changes_between_members_as_percent_of_their_mean_size": 11.6}, "LC-ωPBE-D3(BJ) against ωB97M-V": {"on_each_member's_sign": {"agree": 2, "disagree": 0}, "on_each_pair's_order": {"agree": 1, "disagree": 0}, "mean_difference": 12.2, "mean_absolute_difference_as_percent_of_the_mean_size": 11.6, "mean_absolute_difference_in_changes_between_members_as_percent_of_their_mean_size": 1.3}, "CCSD(T) against ωB97M-V": {"on_each_member's_sign": {"agree": 2, "disagree": 0}, "on_each_pair's_order": {"agree": 1, "disagree": 0}, "mean_difference": 4.55, "mean_absolute_difference_as_percent_of_the_mean_size": 4.3, "mean_absolute_difference_in_changes_between_members_as_percent_of_their_mean_size": 0.3}, "ωB97M-V in C-PCM against ωB97M-V": {"on_each_member's_sign": {"agree": 2, "disagree": 0}, "on_each_pair's_order": {"agree": 1, "disagree": 0}, "mean_difference": 1.85, "mean_absolute_difference_as_percent_of_the_mean_size": 1.8, "mean_absolute_difference_in_changes_between_members_as_percent_of_their_mean_size": 2.3}}}]}